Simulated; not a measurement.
{"formula": "C5H15B10IO2", "space_group": "P-1", "property": "spin–orbit splittings at the band edges", "method": {"name": "r²SCAN with spin–orbit coupling", "program": "dft", "known_error": "In our tests on 11 semiconductors with no atom heavier than tellurium, r²SCAN's split-off energies were typically 5% under the measured ones (in Carrier and Wei, arXiv:cond-mat/0403409), while its gaps are usually too narrow, and its spin splittings have had only one test against measurement (Sakano et al., arXiv:1205.3005)."}, "notes": ["The bands, and so the gap, were made self-consistent with spin–orbit coupling, with no atom moved.", "The crystal has an inversion, which with time reversal keeps every level twofold, so no band's spins are split.", "Coordinates of k are in the reciprocal axes of the conventional cell.", "The remaining notes are on the crystal's structure and ground state.", "In a crystal of molecules, the gap in r²SCAN+rVV10 was typically 35 to 45% narrower than by G₀W₀ in our tests.", "With spin–orbit coupling a gap in r²SCAN+rVV10 is usually too narrow, so it needn't be nearer the real one than the gap without."], "structure": {"cell": {"a": 6.444, "b": 10.5, "c": 10.883, "alpha": 66.07, "beta": 88.82, "gamma": 80.28}, "sites": [["C", "2i", 0.0584, 0.0539, 0.3259], ["C", "2i", 0.1563, 0.8555, 0.7129], ["C", "2i", 0.2582, 0.4708, 0.7982], ["C", "2i", 0.2947, 0.6125, 0.791], ["C", "2i", 0.4326, 0.3374, 0.8941], ["H", "2i", 0.0787, 0.8066, 0.0136], ["H", "2i", 0.0469, 0.9457, 0.3422], ["H", "2i", 0.0928, 0.72, 0.3196], ["H", "2i", 0.1339, 0.4872, 0.2061], ["H", "2i", 0.1228, 0.0524, 0.4184], ["H", "2i", 0.1307, 0.5442, 0.5612], ["H", "2i", 0.1672, 0.4035, 0.0372], ["H", "2i", 0.1677, 0.0925, 0.2469], ["H", "2i", 0.2203, 0.8453, 0.809], ["H", "2i", 0.2332, 0.0311, 0.8632], ["H", "2i", 0.2706, 0.8935, 0.637], ["H", "2i", 0.345, 0.8566, 0.1487], ["H", "2i", 0.3956, 0.1143, 0.0852], ["H", "2i", 0.422, 0.5472, 0.3316], ["H", "2i", 0.448, 0.6341, 0.0584], ["B", "2i", 0.0153, 0.4255, 0.8049], ["B", "2i", 0.0476, 0.2946, 0.7394], ["B", "2i", 0.0559, 0.244, 0.917], ["B", "2i", 0.1729, 0.4448, 0.6649], ["B", "2i", 0.1859, 0.3607, 0.9522], ["B", "2i", 0.2383, 0.1495, 0.8455], ["B", "2i", 0.3114, 0.274, 0.6903], ["B", "2i", 0.3255, 0.1915, 0.9757], ["B", "2i", 0.4435, 0.3909, 0.7238], ["B", "2i", 0.4826, 0.2092, 0.8362], ["O", "2i", 0.1365, 0.7138, 0.7254], ["O", "2i", 0.4502, 0.6244, 0.8428], ["I", "2i", 0.3962, 0.2189, 0.5209]], "relaxed_in": "r²SCAN+rVV10", "starting_structure": "a measured one from the Crystallography Open Database"}, "values": {"r²SCAN_gap_without_the_coupling_eV": 4.15, "r²SCAN_gap_with_the_coupling_eV": 3.91, "valence_top_at": "near k = (0.04, 0.29, 0.54)", "conduction_bottom_at": "zone-boundary point k = (0.5, 0.5, 0.5)", "valence_spin_splitting_meV": 0, "valence_spin_splitting_coefficient_α_eV_Å": 0, "conduction_spin_splitting_meV": 0, "conduction_spin_splitting_coefficient_α_eV_Å": 0}, "ground_state": {"method": "r²SCAN+rVV10", "program": "dft", "energy_above_hull_meV_per_atom": 225, "magnetic_order": "none"}, "notes_on_the_results": {"notes": ["Without the coupling, the valence edge at the zone-boundary point k = (0.5, 0.5, 0.5) has three levels within 108 meV. With it, the second pair of levels there lies 76 meV lower than the first, and the third 537 meV lower. The closest fit to one threefold level has a split-off energy of 493 meV. That doesn't count as a value, since without the coupling another level lies only 64 meV beyond them, and may be among those pairs.", "Without the coupling, the conduction edge isn't a threefold level that lies clear of the other bands, so it gets no split-off energy.", "The remaining notes are on the crystal's structure and ground state.", "Its volume ends 5% smaller than in the measured structure from which it began. The calculation leaves out thermal and zero-point expansion."]}, "run_times": {"this_property": ["r²SCAN single point, 2 runs (66 atoms): 20 s (16 k-points) and 29 s (72 k-points) on 16 vCPUs (Intel Xeon).", "r²SCAN single point with band energies, 2 runs (66 atoms, 16 k-points): 25 s (bands at 62 k-points) and 35 s (bands at 82 k-points) on 16 vCPUs (Intel Xeon).", "r²SCAN+SOC single point with band energies (66 atoms, 16 k-points, with a search for the band edges over many further k-points): 36 s on 16 vCPUs (Intel Xeon).", "Together these used 39 vCPU-minutes."]}}